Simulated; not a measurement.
{"material": "amorphous Zn₆₀Al₄₀ oxide", "nominal_atomic_percent": {"Al": 18.18, "O": 54.55, "Zn": 27.27}, "how_its_cells_were_made": "The learned potential PET-MAD-S 1.6 cooled 6 melts of about 99 atoms (starting temperature 2900 to 3300 K) at 66 to 190 K/ps, with its pressure corrected to DFT's, to 45% of their starting temperature, and then to 300 K in a few ps. VASP, in r²SCAN+rVV10 without spin, then relaxed each glass's atoms and volume at 0 K. Springs kept the hot anions from pairing. So fast a quench leaves more disorder than a real glass has, and the composition may really crystallise or unmix.", "cell": "Number 5 of 6. One cell's values scatter about the glass's.", "atoms_in_the_cell": {"Al": 18, "O": 54, "Zn": 27}, "structure": {"method": "A learned potential's quench, last relaxed in r²SCAN+rVV10 by our DFT code.", "cubic_cell_side_angstrom": 10.557, "positions_angstrom": {"Al": [[6.09, 4.47, 8.28], [0.85, 5.55, 8.13], [3.66, 6.06, 6.75], [3.3, 1.77, 1.63], [7.41, 5.7, 0.42], [5.14, 10.11, 0.38], [3.78, 7.52, 1.11], [3.07, 3.65, 4.33], [7.35, 2.17, 7.0], [4.03, 2.19, 9.67], [5.44, 0.82, 4.72], [9.12, 3.86, 9.09], [2.0, 0.48, 7.86], [3.95, 8.18, 4.17], [9.33, 7.98, 5.3], [10.29, 10.08, 3.05], [1.06, 3.09, 10.34], [1.47, 9.18, 5.4]], "O": [[3.36, 5.79, 0.87], [5.76, 8.77, 7.68], [3.2, 1.71, 8.13], [7.51, 3.36, 8.58], [4.58, 2.77, 0.99], [1.84, 9.93, 9.19], [8.12, 8.17, 6.54], [8.64, 2.89, 5.95], [6.5, 1.53, 3.48], [2.2, 7.99, 4.35], [4.72, 4.01, 3.59], [2.4, 1.97, 0.06], [4.88, 8.39, 0.04], [4.0, 1.81, 5.1], [1.62, 4.44, 9.32], [1.35, 2.93, 5.19], [5.52, 5.73, 7.15], [6.61, 0.76, 6.05], [0.22, 9.77, 1.41], [6.48, 5.84, 9.51], [0.11, 8.57, 6.27], [7.75, 7.18, 1.4], [9.28, 8.75, 3.72], [4.74, 9.73, 4.58], [9.28, 0.92, 3.05], [6.96, 5.96, 4.66], [0.98, 10.4, 4.25], [6.82, 10.06, 0.91], [1.99, 4.96, 3.58], [2.57, 9.98, 6.52], [9.82, 6.36, 4.73], [0.62, 3.67, 1.38], [4.59, 7.47, 2.7], [10.03, 4.52, 7.72], [1.81, 6.05, 6.74], [3.56, 6.76, 8.48], [6.45, 4.94, 1.7], [3.63, 4.46, 5.89], [4.36, 7.35, 5.67], [2.51, 2.36, 3.02], [7.93, 0.88, 8.23], [5.98, 3.28, 6.72], [7.68, 2.31, 0.96], [2.26, 8.13, 0.56], [0.48, 7.08, 8.97], [9.16, 3.74, 3.36], [9.31, 9.28, 9.55], [5.23, 0.87, 9.75], [8.85, 4.84, 10.5], [4.63, 3.76, 9.04], [0.04, 6.57, 1.53], [0.42, 1.1, 7.45], [10.09, 2.48, 9.7], [3.75, 0.06, 1.43]], "Zn": [[2.2, 1.2, 4.66], [8.07, 8.77, 0.34], [7.27, 9.88, 7.25], [9.78, 0.61, 8.93], [7.71, 0.65, 2.06], [9.17, 3.51, 1.4], [5.43, 7.39, 8.98], [3.41, 5.14, 9.59], [5.62, 4.57, 5.24], [7.06, 1.6, 9.86], [1.51, 5.46, 1.73], [4.36, 9.32, 6.58], [8.39, 2.06, 4.25], [0.24, 8.02, 0.35], [1.96, 10.1, 0.6], [8.61, 4.81, 4.87], [2.27, 8.06, 9.07], [4.07, 2.76, 6.83], [4.45, 4.63, 1.83], [6.23, 2.97, 2.18], [0.03, 2.82, 6.6], [9.34, 7.02, 2.77], [6.35, 6.52, 2.9], [0.57, 3.37, 3.39], [6.42, 7.21, 6.26], [1.29, 6.2, 4.86], [9.85, 8.29, 8.01]]}}, "density": {"method": "The volume that VASP's r²SCAN+rVV10 gave after the learned potential's quench.", "known_error": "It was 4% from the measured density (root mean square) in 45 oxide glasses and dense films.", "g_per_cm3": 4.4}, "thermal_conductivity": {"method": "Calculated by the harmonic theory of Allen and Feldman, in r²SCAN+rVV10 without spin, by our plane-wave PAW DFT code. That relaxed the cell's atoms again at its volume, to 0.003 eV/Å, and found its force constants by perturbation theory, at 500 eV and Γ. They were interpolated to 4×4×4 wavevectors, with the long-ranged forces of the Born charges. A mode's diffusivity sums its couplings to the others by the heat flux, and we gave that sum's delta function a Gaussian's standard deviation of 1.2 meV, which is four spacings of the lower half of the modes. The modes have Bose–Einstein statistics, and the structure is frozen at every temperature. Anharmonicity, the long free paths of sound waves, any electrons' heat and a film's interfaces are left out.", "known_error": "It usually reads low, and it failed its check on films. For about 55 bulk oxide glasses at room temperature, it gave a median 0.8 of the measured value, and 0.65 to 1.1 for eight in ten. About a quarter of those were measured as diffusivities, which we multiplied by our own heat capacities. For 19 oxide and nitride films the median was 0.8 too, but that range was 0.5 to 1.6, and it predicted the changes between one laboratory's films no better than assuming none. In–Zn and In–Ga–Zn oxides read 0.45 to 0.75, and no oxide of Hf or Zr could be checked. Other temperatures are nearly unchecked, and the cold values can be much lower still, as Si₃N₄'s was at 100 K.", "at_300_k_w_per_m_k": 0.821, "along_x_y_and_z_at_300_k_w_per_m_k": [0.814, 0.782, 0.867], "by_temperature_w_per_m_k": {"100 K": 0.425, "150 K": 0.579, "200 K": 0.688, "250 K": 0.766, "300 K": 0.821, "400 K": 0.891, "500 K": 0.93, "600 K": 0.954}}, "dielectric_response": {"method": "Perturbation theory in r²SCAN+rVV10 by our DFT code, on a shifted 2×2×2 mesh, with the ions' part from the harmonic modes at Γ. One soft mode can dominate that part in a cell.", "known_error": "These weren't themselves checked against measurements. In 356 oxide cells both constants were a median 2% above those of a method in VASP, whose static constant erred by about 25% against measured oxides. That one was 1.6 to 1.8 times too high for five of nine films with much La or Zr, and only 0.4 to 0.6 of the four highest measured constants, those of Nb₂O₅, SrTa₂O₆, LaLuO₃ and a bismuth borate.", "electronic_dielectric_constant": 3.36, "static_dielectric_constant": 10.1, "mean_born_charges_e": {"Al": 2.7, "O": -1.92, "Zn": 2.04}}, "notes_on_the_results": {"remarks": ["1 of the 6 melts showed Bragg peaks at first, and ended amorphous only when cooled again, faster."]}, "run_times": ["r²SCAN+rVV10 relaxation, perturbation theory with a field and Allen–Feldman sums in our DFT code (99 atoms): 455 s on 16 vCPUs (AMD EPYC)."]}